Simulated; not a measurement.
{"formula": "CsSc(SeO3)2", "space_group": "Pnma", "property": "relaxed structure and ground state", "method": {"name": "PBE0", "program": "dft", "in_general": "The crystal is relaxed with density functional theory in a plane-wave PAW code, using PBE0, a hybrid functional with a quarter of exact exchange, with spin. DFT starts from a learned potential's guess (PET-MAD or PET-OMat) where that lies near the starting structure, and from the starting structure too where the guess goes far. A few collinear magnetic orders are tried wherever a moment survives, and the relaxation keeps the starting symmetry unless such an order lowers it. All this is at 0 K, for perfectly ordered crystals, without zero-point energy, spin–orbit coupling, a Hubbard U or long-range dispersion forces. Here r²SCAN relaxes each crystal first and searches its magnetic orders. PBE0 then relaxes it again on a coarser k-mesh, and its energy is corrected to the usual mesh by the change that r²SCAN shows between the two. In HSE06, where we tested it, that leaves an error of about 2 meV per atom in an insulator, and up to 20 in a metal. Where both functionals give a crystal no moments and a gap of over 0.15 eV, and r²SCAN shows that the coarser mesh displaces its structure, that is corrected in the same way."}, "values": {"volume_Å3_per_atom": 17.91, "density_g_per_cm3": 4.0, "formation_energy_eV_per_atom": -1.805, "band_gap_eV": 6.65, "least_direct_gap_eV": 6.68, "magnetic_order": "none"}, "structure": {"cell": {"a": 17.879, "b": 5.621, "c": 7.13}, "sites": [["Cs", "4c", 0.1001, 0.25, 0.1246], ["Sc", "4c", 0.3693, 0.25, 0.1283], ["Se", "4c", 0.0333, 0.25, 0.6041], ["Se", "4c", 0.2479, 0.25, 0.5535], ["O", "4c", 0.3086, 0.25, 0.3728], ["O", "4c", 0.4388, 0.25, 0.8806], ["O", "8d", 0.0563, 0.0149, 0.7411], ["O", "8d", 0.1925, 0.0181, 0.4979]], "relaxed_in": "PBE0", "starting_structure": "a measured one from the Crystallography Open Database", "before_relaxation": {"space_group": "Pnma", "cell": {"a": 17.48, "b": 5.604, "c": 6.992}, "sites": [["Cs", "4c", 0.1062, 0.25, 0.1306], ["Sc", "4c", 0.3698, 0.25, 0.1471], ["Se", "4c", 0.0311, 0.25, 0.6101], ["Se", "4c", 0.2518, 0.25, 0.5848], ["O", "4c", 0.3151, 0.25, 0.407], ["O", "4c", 0.4344, 0.25, 0.8851], ["O", "8d", 0.0524, 0.0128, 0.7529], ["O", "8d", 0.1965, 0.0184, 0.5241]]}}, "measured": ["Measured at 298 K: a = 17.480 Å, b = 5.604 Å and c = 6.992 Å (Song and Ok, Inorganic Chemistry, 2015; COD 4342921). The relaxed volume is 4.6% larger. In the measured cell, the relaxed fractional coordinates put every atom within 0.27 Å of its measured place."], "notes_on_the_results": {"notes": ["Relaxed CsSc(SeO₃)₂: space group Pnma, 40 atoms in the primitive cell, 17.91 Å³ per atom, 4.00 g/cm³", "Neighbours: Cs has 10 O at 3.14 to 3.71 Å and 1 Se at 3.62 Å [3 more Se at 3.90 to 3.94 Å]. Sc has 6 O at 2.05 to 2.16 Å [ScO₆ octahedron, angles 87 to 96°]. Se1 has 3 O at 1.69 Å and 1 Cs at 3.62 Å. Se2 has 3 O (1 at 1.68 and 2 at 1.69 Å) [SeO₃ trigonal pyramid]. O1 and O2 have 1 Se at 1.68 to 1.69 Å, 1 Sc at 2.05 to 2.16 Å (Se–O–Sc 121 to 172°) and 2 Cs at 3.42 to 3.71 Å. O3 has 1 Se at 1.69 Å, 1 Sc at 2.15 Å (Se–O–Sc 118°) and 2 Cs at 3.14 and 3.31 Å. O4 has 1 Se at 1.69 Å, 1 Sc at 2.09 Å (Se–O–Sc 140°) and 1 Cs at 3.39 Å.", "Formation energy: −1.805 eV per atom, from bcc Cs (space group Im-3m), hcp Sc (space group P6_3/mmc, ferromagnetic in the lowest state that our search found in PBE0, unlike the real metal), trigonal Se (space group P3_121) and O₂ molecules.", "Magnetism: no moments.", "r²SCAN had relaxed the crystal to 17.41 Å³ per atom.", "Band gap (PBE0): 6.65 eV, indirect, from a point near k = (0, 0.24, 0.27) to the zone-boundary point k = (0, 0.5, 0.5). The least direct gap is 6.68 eV, at the zone-boundary point k = (0, 0.5, 0.5). On this structure r²SCAN's gap is 4.79 eV, and its least direct gap is 4.81 eV. Here k is in the reciprocal axes of the conventional cell."]}, "run_times": {"this_calculation": ["The learned potential PET-MAD, first guess at the structure, which DFT may not use (40 atoms): 14 s on 4 vCPUs (AMD EPYC).", "r²SCAN single point, 3 runs (40 atoms): from 13 s (72 k-points) to 18 s (16 k-points, spin-polarised) on 16 vCPUs, summing to 46 s.", "r²SCAN single point (40 atoms, 9 k-points): 20 s on 4 vCPUs (Intel Xeon).", "r²SCAN relaxation (40 atoms, 16 k-points, 5 steps): 15 s on 16 vCPUs (AMD EPYC).", "PBE0 relaxation (40 atoms, 9 k-points, 6 steps): 5.2 min on 16 vCPUs (Intel Xeon).", "r²SCAN single point with band energies, 5 runs (40 atoms, 12 k-points): from 11 s (bands at 17 k-points) to 37 s (bands at 37 k-points) on 16 vCPUs, summing to 94 s.", "PBE0 single point with band energies (40 atoms, 8 k-points, bands at 5 k-points): 77 s on 32 vCPUs (Intel Xeon).", "Together these used 2.8 vCPU-hours."]}}